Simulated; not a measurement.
{"formula": "Sr3SiO", "space_group": "Pnma", "property": "point defect", "of": {"defect": "O on Si's site"}, "method": {"name": "HSE06 supercell at one k-point, with the atoms held where r²SCAN+rVV10 left them after a search in PBEsol, and corrected for its size", "program": "VASP 6.6.1, with our DFT code for the band gap and the permittivities, and pydefect 0.10.1 for the correction", "known_error": "This sort of defect wasn't checked systematically, but donors' levels deeper than 0.1 eV were 0.3 eV from measured ones on average, and anion vacancies' 0.5 eV."}, "notes": ["Charges from +2 to 0 were calculated, in a supercell of 60 atoms whose images lie 10.0 Å apart. There, at one mean-value k-point, away from Γ, VASP relaxed nine defect structures with PBEsol, and then, with r²SCAN+rVV10, the best at each charge that the defect held. A relaxation stops, often at its first step in the second functional, once it is predicted to gain under 4 meV more in the first or 8 meV in the second, and that gain is counted. One that runs out of steps may have up to 50 meV left. The size correction (after Kumagai and Oba) uses a static permittivity of 24 to 28 by axis, from our DFT code's perturbation theory with r²SCAN. That functional gives this crystal a direct gap of only 0.50 eV, so the permittivity is a rough one, from a coarse k-mesh that avoids the points of high symmetry.", "Only the nearest neighbours are listed, so longer bonds may be left out."], "caution": "Some of these results are doubtful; see the notes after them.", "structure": {"cell": {"a": 7.099, "b": 10.046, "c": 7.103}, "sites": [["Sr", "4c", 0.0069, 0.25, 0.0559], ["Sr", "8d", 0.2237, 0.0289, 0.7234], ["Si", "4c", 0.4811, 0.25, -0.0042], ["O", "4a", 0, 0, 0]], "relaxed_in": "r²SCAN+rVV10", "starting_structure": "a measured one from the Crystallography Open Database"}, "values": {"host_band_gap_eV": 0.7, "stable_charges": [1, 0], "further_charges_may_be_stable": true, "transition_levels": [{"charges": "+1/0", "above_valence_band_eV": 0.33, "below_conduction_band_eV": 0.37}]}, "ground_state": {"method": "r²SCAN+rVV10", "program": "our DFT code", "energy_above_hull_meV_per_atom": 0, "magnetic_order": "none"}, "notes_on_the_results": {"notes": ["VASP then ran HSE06 on three of the defect's structures and on the perfect cell, with the atoms held. Those are the states that were stable in r²SCAN or might become so, and the hybrid hasn't tested any other charge. The valence-band top is the perfect cell's highest level, moved by r²SCAN's step from its k-point to the true top, and the gap of 0.7 eV is HSE06's by our DFT code.", "As the Fermi level rises through the gap, the defect's charge goes from +1 to 0. (+1/0) lies 0.33 eV above the valence-band top and 0.37 eV below the conduction-band bottom. No negative state was found to be stable in the gap.", "Counting from the valence-band top, the study from r²SCAN+rVV10's energies, in the same gap, has (+1/0) at 0.38 eV.", "At a charge of +1, with one unpaired electron and 36% of the atoms' spin on one O and one Sr, it has 5 Sr at 2.41 to 2.59 Å, where Si had 9 Sr at 3.19 to 3.76 Å (of which 5 Sr are now 4.20 to 5.08 Å away), and lies 1.7 Å off the site. At a charge of 0, it has 5 Sr at 2.36 to 2.53 Å, where Si had 9 Sr at 3.19 to 3.76 Å (of which 5 Sr are now 4.19 to 5.12 Å away), and lies 1.8 Å off the site.", "No run was made at a negative charge, since the search stops where PBEsol shows no level of the defect's own for more electrons, so such a state isn't ruled out.", "The remaining notes are on the crystal's structure and ground state.", "In r²SCAN+rVV10, a gap as narrow as this crystal's is often half the real one, or less."]}, "run_times": {"this_property": ["Our DFT code, r²SCAN single point, 2 runs (20 atoms): 13 s (24 k-points) and 24 s (72 k-points) on 4 vCPUs (AMD EPYC).", "Our DFT code, r²SCAN single point with band energies (20 atoms, 54 k-points, bands at 74 k-points): 15 s on 16 vCPUs (AMD EPYC).", "Our DFT code, r²SCAN single point with band energies, 2 runs (20 atoms): 17 s (54 k-points, bands at 5 k-points) and 17 s (32 k-points, bands at 4 k-points) on 4 vCPUs (AMD EPYC).", "Our DFT code, HSE06 single point (20 atoms, 32 k-points): 62 s on 32 vCPUs (AMD EPYC).", "Our DFT code, r²SCAN DFPT permittivity and Born charges with their ground state (20 atoms, 3×3×3 k-mesh): 3.2 min on 16 vCPUs (AMD EPYC).", "Our DFT code, r²SCAN DFPT Γ-point phonons with their ground state (20 atoms, 3×3×3 k-mesh): 28 min on 16 vCPUs (AMD EPYC).", "pydefect, finite-size charge corrections, 8 runs: 2 to 3 s each on 4 vCPUs (AMD EPYC), summing to 21 s.", "Its runs, timed or not, include those on the perfect crystal, and the semilocal search for the defect's structures."]}}